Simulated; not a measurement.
{"formula": "Sr2Sb2S5", "space_group": "Ima2", "property": "Mössbauer parameters", "of": {"nucleus": "121Sb"}, "method": {"name": "r²SCAN+rVV10", "program": "dft", "known_error": "In our tests its isomer shifts missed 16 measured ones by 0.5 mm/s on average, and its quadrupole couplings missed 83 measured ones of various elements, three of them Sb's, by 10% in the median."}, "notes": ["The parameters are for atoms at rest. Velocities are for the γ ray of 37.13 keV. The coupling is eQVzz, for the ground level's tabulated quadrupole moment Q of −543 mb (Stone, IAEA, INDC(NDS)-0833, 2021). A site's number counts its element's sites in the structure's order.", "The isomer shift is against InSb, from the density at the nucleus by a straight line that is fitted to the measured shifts of 16 sites. In our tests that line put InSb itself at +0.47 mm/s, and not at zero. How well it ranks similar crystals hasn't been tested.", "Spin–orbit coupling is left out, which can move the gradients at and beside Sb. In our tests it moved some heavy elements' by next to nothing, and Bi's in Bi₂Se₃ by over half.", "The remaining notes are on the crystal's structure and ground state.", "Without spin–orbit coupling, a narrow gap in r²SCAN+rVV10 of a compound of Sb, Te, Hg or Tl can be too wide as well as too narrow."], "structure": {"cell": {"a": 17.607, "b": 7.479, "c": 7.547}, "sites": [["Sr", "8c", 0.1124, 0.0017, 0], ["Sb", "4a", 0, 0, 0.4792], ["Sb", "4b", 0.25, 0.4989, 0.0554], ["S", "4b", 0.25, 0.7038, 0.4336], ["S", "8c", 0.0305, 0.7245, 0.208], ["S", "8c", 0.1462, 0.1292, 0.3766]], "relaxed_in": "r²SCAN+rVV10", "starting_structure": "a calculated one from the Alexandria database"}, "values": {"sites": {"Sb1": {"isomer_shift_mm_per_s": -6.8, "quadrupole_coupling_mm_per_s": -8.23, "Vzz_1e21_V_per_m2": 18.8, "asymmetry": 0.72, "Vzz_axis": "at 85° to its shortest bond (to S)"}, "Sb2": {"isomer_shift_mm_per_s": -3.56, "quadrupole_coupling_mm_per_s": 10.98, "Vzz_1e21_V_per_m2": -25.0, "asymmetry": 0.26, "Vzz_axis": "at 47° to its shortest bond (to S)"}}, "mean_isomer_shift_mm_per_s": -5.18}, "ground_state": {"method": "r²SCAN+rVV10", "program": "dft", "energy_above_hull_meV_per_atom": 115, "magnetic_order": "none"}, "notes_on_the_results": {"notes": ["By Löwdin's projections, Sb1's valence shell holds 1.84 s and 2.33 p electrons, of which the p orbital along the axis of Vzz holds 0.74 electrons, and the two across it 0.80 each on average; Sb2's valence shell holds 1.72 s and 2.49 p electrons, of which the p orbital along the axis of Vzz holds 1.01 electrons, and the two across it 0.74 each on average. These counts move charge from anions to cations, so they compare only between sites with like neighbours, and to about 0.03 electron. In our tests such counts followed large changes of a gradient, but not always those of about 10%. In a few test crystals an s electron was worth about −19 mm/s of shift, and a p electron +1.", "The remaining notes are on the crystal's structure and ground state.", "Another structure of this formula, one built by analogy with a form of Ca₂Sb₂S₅, in space group P2_1/c, lies 113 meV per atom below the crystal."]}, "run_times": {"this_property": ["r²SCAN+rVV10 single point with electric field gradients (18 atoms, 75 k-points): 12 s on 16 vCPUs (AMD EPYC).", "r²SCAN+rVV10 single point (18 atoms, 75 k-points): 20 s on 16 vCPUs (AMD EPYC).", "Together these used 8.5 vCPU-minutes."]}}